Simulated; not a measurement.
{"formula": "MgAl2O4", "space_group": "R3m", "property": "effective masses", "method": {"name": "r²SCAN without spin–orbit coupling or phonons, as the bare bands' conductivity masses, averaged over each edge's carriers at 300 K", "program": "The DFT code and BoltzTraP2 26.3.1", "known_error": "We have no test on bands as narrow as its holes', whose masses depend strongly on the functional, and whose real carriers often hop as small polarons, while in our tests the electrons' masses of 12 semiconductors were 8% off HSE06's."}, "notes": ["A carrier's mass is the harmonic mean over directions.", "The distance to the next band is the least at one k-point, among the states within 0.1 eV of the edge.", "Values are capped at 50 mₑ. A heavier mass is only rough, and the interpolation's noise can make it far too light.", "Coordinates of k are in the reciprocal axes of the conventional cell.", "The remaining notes are on the crystal's structure and ground state.", "The gap in r²SCAN is typically 20 to 30% too narrow, by our tests."], "values": {"electron_mass_mₑ": 0.46, "electron_masses_by_direction_mₑ": {"in the ab plane": 0.41, "along c": 0.6}, "electron_density_of_states_mass_mₑ": 0.44, "effective_density_of_conduction_states_at_300_K_per_cm3": 7.4e+18, "conduction_bottom_at": "Γ", "distance_to_the_next_conduction_band_eV": 0.45, "hole_mass_mₑ": 6.8, "hole_masses_by_direction_mₑ": {"in the ab plane": 4.5, "along c": "over 50"}, "hole_density_of_states_mass_mₑ": 12, "effective_density_of_valence_states_at_300_K_per_cm3": 1.1e+21, "valence_top_at": "near k = (0.15, 0, 0.93)", "distance_to_the_next_valence_band_eV": 0.0}, "structure": {"cell": {"a": 5.714, "c": 56.018}, "sites": [["Mg", "3a", 0, 0, 0], ["Mg", "3a", 0, 0, 0.0605], ["Mg", "3a", 0, 0, 0.2493], ["Mg", "3a", 0, 0, 0.3112], ["Mg", "3a", 0, 0, 0.4044], ["Mg", "3a", 0, 0, 0.4989], ["Mg", "3a", 0, 0, 0.5618], ["Mg", "3a", 0, 0, 0.8117], ["Al", "3a", 0, 0, 0.1558], ["Al", "3a", 0, 0, 0.6554], ["Al", "3a", 0, 0, 0.7496], ["Al", "3a", 0, 0, 0.9056], ["Al", "9b", 0.1645, 0.8355, 0.1139], ["Al", "9b", 0.164, 0.836, 0.3634], ["Al", "9b", 0.1664, 0.8336, 0.8639], ["Al", "9b", 0.1666, 0.8334, 0.6139], ["O", "3a", 0, 0, 0.0961], ["O", "3a", 0, 0, 0.2145], ["O", "3a", 0, 0, 0.3453], ["O", "3a", 0, 0, 0.4635], ["O", "3a", 0, 0, 0.5962], ["O", "3a", 0, 0, 0.7174], ["O", "3a", 0, 0, 0.8463], ["O", "3a", 0, 0, 0.9648], ["O", "9b", 0.146, 0.854, 0.6774], ["O", "9b", 0.1484, 0.8516, 0.9274], ["O", "9b", 0.149, 0.851, 0.1774], ["O", "9b", 0.1631, 0.8369, 0.4282], ["O", "9b", 0.1795, 0.8205, 0.0481], ["O", "9b", 0.1849, 0.8151, 0.2999], ["O", "9b", 0.1848, 0.8152, 0.5501], ["O", "9b", 0.1857, 0.8143, 0.8004]], "relaxed_in": "r²SCAN", "starting_structure": "a calculated one from the Materials Project"}, "ground_state": {"method": "r²SCAN", "program": "dft", "energy_above_hull_meV_per_atom": 7, "magnetic_order": "none"}, "notes_on_the_results": {"notes": ["The valence band comes within 0.02 eV of its top at Γ too.", "Holes, whose edge lies at a point near k = (0.15, 0, 0.93): 4.50 mₑ in the ab plane and 55000 along c, with a harmonic mean of 6.76. Their band comes within 0.02 eV of that edge at Γ, where the gap counts as direct. Their density-of-states mass, with all bands and valleys, is 12.3 mₑ. At the edge's own wavevector, the next band lies 0.16 eV lower. Among the states within 0.1 eV of the edge, that vertical distance falls to zero.", "The remaining notes are on the crystal's structure and ground state.", "The crystal lies 7 meV per atom above another structure of this formula, a measured one (COD 9005807) in space group Fd-3m."]}, "run_times": {"this_property": ["r²SCAN single point with band energies, 5 runs (56 atoms, 16 k-points): from 15 s (bands at 16 k-points) to 3.5 min (bands at 320 k-points) on 16 vCPUs (AMD EPYC), summing to 8.1 min.", "r²SCAN single point with band energies (56 atoms, 16 k-points, bands at 1 k-point): 21 s on 4 vCPUs (AMD EPYC).", "BoltzTraP2, band interpolation and Boltzmann transport (56 atoms, 9 bands, 118 irreducible k-points): 5 s on 4 vCPUs (AMD EPYC).", "Together these used 2.2 vCPU-hours."]}}